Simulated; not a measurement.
{"formula": "CuRhF5", "space_group": "C2/c", "property": "phonon spectrum", "method": {"name": "harmonic phonons by finite displacements in r²SCAN+rVV10", "program": "Our DFT code for the forces and phonopy 4.13 for the interpolation, with our own scripts for the force constants and sums", "known_error": "In our tests of r²SCAN, 11 of 136 crystals with a measured structure had an imaginary mode, and in 7 crystals whose lowest mode was at 20i to 73i cm⁻¹, VASP's lay within 9 cm⁻¹ of it."}, "notes": ["The force constants are from frozen waves at 8 distinct wavevectors, on a superlattice that is at least 10 Å across.", "Its magnetic state has less symmetry than its space group, as has any distortion that comes with it, which can split modes, and where it makes two kinds of one named point, the softer is listed.", "The LO–TO splitting is from Born charges and ε∞ found by perturbation theory in our DFT code with PBEsol+U, on the crystal as relaxed in PBEsol+U, with a U of 7 eV on Cu, so the longitudinal modes and the highest frequency are less sure than the rest.", "The optical frequencies at Γ are without the shift of the longitudinal modes.", "The zone's boundary is listed only where a wave doubles the cell.", "The dispersion's lines are in the reciprocal axes of the conventional cell, and run from Γ up to the wave that doubles the primitive cell. A point with * is interpolated, which is least sure for the lowest branches, and can make a real mode imaginary. At ζ = 0 the longitudinal modes have their shift for that direction. The moments make some equivalent directions unlike. Each line is only one of those, and its indices don't say which.", "A negative frequency is an imaginary one.", "Wavevectors q are in the reciprocal axes of the conventional cell. After ≡ comes the shortest equivalent one.", "The remaining notes are on the crystal's structure and ground state.", "Without a U, the gap in r²SCAN+rVV10 of a compound with moments on an open d shell can be several times too narrow.", "r²SCAN+rVV10 can choose the wrong magnetic order, or give one to a crystal that really has none."], "caution": "Some of these results are doubtful; see the notes after them.", "values": {"has_imaginary_modes": true, "most_imaginary_frequency_cm-1": -63, "most_imaginary_at": "Γ", "highest_frequency_cm-1": 603, "optical_frequencies_at_gamma_cm-1": [-63, 55, 79, 98, 121, 136, 150, 154, 182, 192, 200, 203, 206, 207, 216, 238, 257, 287, 289, 331, 346, 356, 396, 409, 431, 442, 461, 465, 475, 475, 482, 490, 502, 509, 514, 529, 538, 569, 581], "highest_longitudinal_frequency_at_gamma_cm-1": 603, "frequencies_at_zone_boundary_cm-1": {"q = (1, 0, 0) ≡ (0, 1, 0)": [-60, 33, 43, 55, 58, 74, 98, 112, 118, 143, 145, 157, 188, 197, 202, 210, 230, 231, 238, 258, 285, 291, 315, 355, 358, 396, 401, 434, 440, 461, 466, 468, 473, 478, 499, 500, 506, 511, 538, 569, 575, 581], "q = (1/2, 1/2, 0)": [-31, 52, 55, 64, 81, 81, 91, 96, 118, 134, 150, 163, 168, 174, 196, 214, 219, 226, 252, 277, 280, 288, 325, 346, 359, 405, 408, 441, 444, 451, 465, 470, 473, 490, 504, 508, 516, 526, 531, 561, 569, 581], "q = (1, 0, 1/2) ≡ (0, 1, 1/2)": [40, 40, 62, 62, 92, 92, 110, 110, 118, 118, 151, 151, 153, 153, 223, 223, 233, 233, 254, 254, 273, 273, 332, 332, 401, 401, 420, 420, 441, 441, 459, 459, 473, 473, 502, 502, 514, 514, 548, 548, 589, 589], "q = (1/2, 1/2, 1/2)": [42, 42, 55, 62, 75, 84, 113, 119, 126, 135, 138, 147, 155, 167, 208, 217, 218, 233, 259, 260, 271, 273, 341, 343, 401, 402, 419, 427, 447, 450, 456, 457, 470, 472, 502, 503, 514, 526, 534, 552, 588, 590], "q = (0, 0, 1/2)": [43, 43, 47, 47, 83, 83, 109, 109, 141, 141, 148, 148, 169, 169, 211, 211, 230, 230, 259, 259, 269, 269, 336, 336, 404, 404, 426, 426, 449, 449, 469, 469, 475, 475, 499, 499, 508, 508, 531, 531, 596, 596]}, "dispersion_cm-1": {"(ζ, 0, 0)": {"ζ = 0": [-33, 0, 0, 0, 55, 79, 98, 121, 137, 150, 154, 182, 192, 200, 203, 206, 212, 216, 238, 257, 289, 293, 331, 346, 356, 396, 409, 442, 461, 465, 475, 475, 482, 486, 502, 509, 511, 516, 538, 561, 571, 581], "ζ = 1/2*": [-31, 52, 55, 64, 77, 87, 88, 99, 126, 141, 142, 150, 164, 181, 195, 216, 223, 225, 250, 278, 279, 287, 325, 345, 360, 406, 410, 440, 444, 451, 464, 468, 474, 483, 504, 508, 520, 524, 546, 553, 569, 581], "ζ = 1": [-60, 33, 43, 55, 58, 74, 98, 112, 118, 143, 145, 157, 188, 197, 202, 210, 230, 231, 238, 258, 285, 291, 315, 355, 358, 396, 401, 434, 440, 461, 466, 468, 473, 478, 499, 500, 506, 511, 538, 569, 575, 581]}, "(0, ζ, 0)": {"ζ = 0": [-63, 0, 0, 0, 55, 79, 98, 121, 138, 150, 154, 182, 192, 200, 204, 206, 207, 216, 238, 257, 288, 295, 331, 346, 356, 397, 409, 432, 442, 461, 465, 475, 475, 483, 490, 502, 509, 515, 529, 565, 570, 581], "ζ = 1/2*": [-61, 21, 26, 40, 56, 77, 96, 122, 134, 140, 148, 169, 187, 197, 204, 210, 219, 225, 239, 258, 286, 293, 323, 351, 358, 397, 405, 433, 440, 463, 466, 469, 471, 482, 495, 501, 507, 516, 534, 568, 571, 581], "ζ = 1": [-60, 33, 43, 55, 58, 74, 98, 112, 118, 143, 145, 157, 188, 197, 202, 210, 230, 231, 238, 258, 285, 291, 315, 355, 358, 396, 401, 434, 440, 461, 466, 468, 473, 478, 499, 500, 506, 511, 538, 569, 575, 581]}, "(0, 0, ζ)": {"ζ = 0": [-45, 0, 0, 0, 55, 79, 98, 121, 136, 150, 154, 182, 192, 200, 203, 206, 207, 217, 238, 258, 289, 291, 331, 346, 356, 396, 409, 442, 451, 462, 465, 475, 475, 482, 491, 502, 509, 514, 529, 538, 581, 602], "ζ = 1/4*": [-15, 16, 35, 58, 62, 76, 102, 121, 131, 136, 162, 171, 175, 177, 208, 208, 220, 235, 239, 257, 280, 284, 332, 342, 379, 399, 409, 443, 456, 457, 459, 470, 473, 483, 494, 504, 508, 509, 529, 536, 587, 601], "ζ = 1/2": [43, 43, 47, 47, 83, 83, 109, 109, 141, 141, 148, 148, 169, 169, 211, 211, 230, 230, 259, 259, 269, 269, 336, 336, 404, 404, 426, 426, 449, 449, 469, 469, 475, 475, 499, 499, 508, 508, 531, 531, 596, 596]}}, "density_of_states": {"bin_width_cm-1": 40, "percent_of_modes": [2, 9, 6, 10, 5, 10, 7, 2, 5, 3, 6, 14, 9, 5, 5, 0], "percent_imaginary": 1.3}, "mean_frequency_cm-1": null, "zero_point_energy_meV_per_atom": null, "vibrational_entropy_J_per_K_mol_atoms": null, "isochoric_heat_capacity_J_per_K_mol_atoms": null}, "structure": {"cell": {"a": 5.662, "b": 8.948, "c": 7.121, "beta": 105.27}, "sites": [["Cu", "4e", 0, 0.4633, 0.25], ["Rh", "4a", 0, 0, 0], ["F", "4e", 0, 0.0952, 0.25], ["F", "8f", 0.1728, 0.4035, 0.952], ["F", "8f", 0.2204, 0.1583, 0.6419]], "relaxed_in": "r²SCAN+rVV10", "starting_structure": "a calculated one from the Alexandria database"}, "ground_state": {"method": "r²SCAN+rVV10", "program": "our DFT code", "energy_above_hull_meV_per_atom": 135, "magnetic_order": "antiferromagnetic", "kind_of_order_is_decided_in_this_method": false}, "notes_on_the_results": {"notes": ["There are imaginary modes at 4 of the 8 wavevectors that were calculated. The lowest calculated mode is 63i cm⁻¹ at Γ. It has 74% of its kinetic energy on Cu, 15% on F and 11% on Rh. Cu moves furthest. So the crystal would distort at 0 K, unless zero-point motion prevents it. Heat can make such a structure stable, which harmonic phonons can't show.", "The sums over the modes don't count as values, since they need every mode to be real. With every imaginary mode, which is 1.3% of all, taken as a real one of the same size, the sums over the zone give a mean frequency of 304 cm⁻¹, a zero-point energy of 56.6 meV per atom, and at 298 K an entropy of 24.2 and a heat capacity of 20.2 J/(K·mol of atoms). The lowest gap in the spectrum runs from 296 to 315 cm⁻¹.", "The forces are those of its calculated antiferromagnetic order at 0 K.", "The remaining notes are on the crystal's structure and ground state.", "The magnetic order is undecided, since the lowest states are too close to rank with confidence.", "The gap depends on the order: in r²SCAN+rVV10 and on the same k-points, another state, with a net moment of 1.0 μB per formula unit, has a gap that is 0.05 eV narrower."]}, "run_times": {"this_property": ["Our DFT code, r²SCAN+rVV10 single point, 207 runs (spin-polarised): from 67 s (28 atoms, 192 k-points) to 11 min (56 atoms, 96 k-points) on 16 vCPUs, summing to 14 h.", "Our DFT code, PBEsol+U single point, 3 runs (28 atoms, spin-polarised): from 11 s (32 k-points) to 72 s (128 k-points) on 16 vCPUs, summing to 96 s.", "Our DFT code, PBEsol+U search for the lowest filling of the orbitals (28 atoms, 8 k-points, spin-polarised, light settings): 2.9 min on 4 vCPUs (Intel Xeon).", "Our DFT code, PBEsol+U relaxation, 3 runs (28 atoms, spin-polarised): from 46 s (60 k-points, 2 steps) to 5.0 min (60 k-points, 22 steps) on 16 vCPUs (Intel Xeon), summing to 6.7 min.", "Our DFT code, PBEsol+U single point with band energies, 2 runs (28 atoms, 105 k-points, spin-polarised): 63 s (bands at 7 k-points) and 81 s (bands at 166 k-points) on 16 vCPUs.", "Our DFT code, PBEsol+U DFPT permittivity and Born charges with their ground state (28 atoms, 105 k-points, further k-points of its own for the field's response, spin-polarised): 7.9 min on 16 vCPUs (Intel Xeon).", "phonopy, phonon spectrum and thermal properties from given force constants (14 atoms): 8 s on 4 vCPUs (AMD EPYC).", "phonopy, phonon density of states from given force constants (14 atoms): 4 s on 4 vCPUs (AMD EPYC).", "phonopy, phonon dispersion from given force constants (14 atoms): 2 s on 4 vCPUs (AMD EPYC).", "Together these used 230 vCPU-hours."]}}